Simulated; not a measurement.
{"formula": "Sr3Al4", "space_group": "Cmcm", "property": "Bader charges", "method": {"name": "r²SCAN, with Bader's analysis of the density", "program": "our DFT code", "known_error": "In our tests on over 100 crystals, our DFT code's and VASP's mean charges of an element differed by 0.01 e in the median, and by about 0.3 e at most, in perchlorates, where our DFT code's match a calculation with all the electrons."}, "notes": ["Sites are numbered by element in the order of the structure's list, and are given only where an element's atoms differ by 0.05 e or more.", "A Bader charge is not an oxidation state: in a salt it's usually smaller, and in an alloy it also counts how the atoms share the space.", "Our own script averages the atoms' charges, and gives any maximum of the density on a bond between two like atoms of a non-metal or metalloid to those atoms.", "Electrons between the atoms, as in an electride, count as an atom's unless the density has a maximum there."], "values": {"mean_charges_e": {"Sr": 1.25, "Al": -0.94}, "charges_of_unlike_sites_e": {"Al1": -0.8, "Al2": -1.17, "Al3": -0.89}, "mean_basin_volumes_Å3": {"Sr": 22.6, "Al": 34.1}}, "structure": {"cell": {"a": 4.556, "b": 12.024, "c": 14.92}, "sites": [["Sr", "4c", 0, 0.0223, 0.25], ["Sr", "8f", 0, 0.2746, 0.6018], ["Al", "4a", 0, 0, 0], ["Al", "4c", 0, 0.3207, 0.25], ["Al", "8f", 0, 0.4355, 0.0883]], "relaxed_in": "r²SCAN", "starting_structure": "a calculated one from the Alexandria database"}, "ground_state": {"method": "r²SCAN", "program": "our DFT code", "energy_above_hull_meV_per_atom": 87, "magnetic_order": "none"}, "notes_on_the_results": {"notes": ["The remaining notes are on the crystal's structure and ground state.", "Another structure of this formula, one from Alexandria in space group Immm, lies 39 meV per atom below the crystal."]}, "run_times": {"this_property": ["Our DFT code, r²SCAN single point with Bader charges (14 atoms, 288 k-points): 8 s on 16 vCPUs (AMD EPYC)."]}}